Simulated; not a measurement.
{"formula": "Zr4CuP", "space_group": "P4/mcc", "property": "phonon spectrum", "method": {"name": "harmonic phonons by finite displacements in r²SCAN", "program": "The DFT code for the forces and phonopy 4.13 for the interpolation, with our own scripts for the force constants and sums", "known_error": "In our tests on crystals that r²SCAN makes metals without moments, the entropy at 298 K was typically 2% from the measured one and at worst 13% too low (13 crystals), the highest optical frequency at Γ, without any longitudinal shift, typically 4% and at worst 14% (14), and the zone's boundary wasn't tested."}, "notes": ["The force constants are from frozen waves at 6 distinct wavevectors, on a superlattice that is at least 10 Å across.", "The electrons are smeared by 0.15 eV, which weakens any anomaly that comes from the Fermi surface.", "The sums over the modes are given whether or not the crystal survives to each temperature, and leave out anharmonicity, thermal expansion and the electrons' part.", "The k-points can move a metal's low modes far: in our tests a denser mesh raised one by half in one metal, and made a large imaginary one real in another.", "An instability that the Fermi surface causes between the calculated wavevectors could be missed, as could a weak one to a uniform strain.", "The Debye temperature is that of a Debye spectrum with the same mean frequency, and can lie far from the usual one, which rests on the sound waves.", "The dispersion's lines are in the reciprocal axes of the conventional cell, and run from Γ up to the wave that doubles the primitive cell. A point with * is interpolated, which is least sure for the lowest branches, and can make a real mode imaginary."], "values": {"has_imaginary_modes": false, "highest_frequency_cm-1": 316, "optical_frequencies_at_gamma_cm-1": [97, 129, 129, 132, 132, 133, 140, 140, 142, 146, 146, 146, 148, 149, 151, 154, 154, 164, 164, 167, 177, 184, 186, 190, 196, 205, 205, 223, 273, 304, 304, 316, 316], "frequencies_at_zone_boundary_cm-1": {"X": [56, 67, 78, 90, 113, 120, 123, 127, 136, 140, 141, 141, 142, 143, 145, 148, 151, 152, 155, 164, 167, 168, 169, 176, 177, 187, 188, 204, 208, 208, 221, 277, 300, 304, 315, 315], "M": [57, 97, 97, 98, 98, 116, 117, 120, 126, 135, 135, 139, 145, 150, 159, 159, 159, 163, 164, 165, 169, 169, 172, 172, 172, 172, 181, 200, 200, 209, 220, 273, 302, 302, 314, 314], "R": [84, 84, 88, 88, 107, 107, 119, 119, 136, 136, 140, 140, 147, 147, 153, 153, 156, 156, 165, 165, 174, 174, 174, 174, 185, 185, 187, 187, 201, 201, 237, 237, 302, 302, 304, 304], "A": [89, 89, 101, 101, 120, 120, 123, 123, 123, 123, 131, 131, 131, 131, 146, 146, 157, 157, 173, 173, 173, 173, 176, 176, 191, 191, 195, 195, 195, 195, 233, 233, 303, 303, 303, 303], "Z": [96, 96, 96, 96, 116, 116, 130, 130, 136, 136, 136, 136, 144, 144, 144, 144, 145, 145, 167, 167, 170, 170, 174, 174, 186, 186, 197, 197, 197, 197, 231, 231, 301, 301, 301, 301]}, "dispersion_cm-1": {"(ζ, 0, 0)": {"ζ = 0": [0, 0, 0, 97, 129, 129, 132, 132, 133, 140, 140, 142, 146, 146, 146, 149, 149, 151, 154, 154, 164, 164, 167, 177, 184, 186, 190, 196, 205, 205, 223, 273, 304, 304, 316, 316], "ζ = 1/4*": [31, 38, 67, 100, 112, 116, 129, 135, 135, 138, 139, 141, 143, 146, 148, 148, 152, 155, 156, 159, 165, 166, 171, 173, 182, 185, 192, 198, 207, 207, 222, 275, 302, 304, 315, 315], "ζ = 1/2": [56, 67, 78, 90, 113, 120, 123, 127, 136, 140, 141, 141, 142, 143, 145, 148, 151, 152, 155, 164, 167, 168, 169, 176, 177, 187, 188, 204, 208, 208, 221, 277, 300, 304, 315, 315]}, "(ζ, ζ, 0)": {"ζ = 0": [0, 0, 0, 97, 129, 129, 132, 132, 133, 140, 140, 142, 146, 146, 146, 149, 149, 151, 154, 154, 164, 164, 167, 177, 184, 186, 190, 196, 205, 205, 223, 273, 304, 304, 316, 316], "ζ = 1/4*": [44, 54, 90, 104, 109, 115, 120, 124, 129, 136, 138, 140, 141, 143, 147, 157, 158, 158, 161, 163, 165, 168, 172, 174, 178, 180, 189, 200, 205, 207, 221, 275, 302, 303, 315, 315], "ζ = 1/2": [57, 97, 97, 98, 98, 116, 117, 120, 126, 135, 135, 139, 145, 150, 159, 159, 159, 163, 164, 165, 169, 169, 172, 172, 172, 172, 181, 200, 200, 209, 220, 273, 302, 302, 314, 314]}, "(0, 0, ζ)": {"ζ = 0": [0, 0, 0, 97, 129, 129, 132, 132, 133, 140, 140, 142, 146, 146, 146, 149, 149, 151, 154, 154, 164, 164, 167, 177, 184, 186, 190, 196, 205, 205, 223, 273, 304, 304, 316, 316], "ζ = 1/4*": [49, 49, 79, 102, 127, 127, 134, 134, 138, 138, 139, 140, 140, 140, 143, 147, 148, 148, 155, 156, 171, 176, 180, 180, 182, 184, 184, 187, 204, 204, 221, 257, 301, 301, 310, 310], "ζ = 1/2": [96, 96, 96, 96, 116, 116, 130, 130, 136, 136, 136, 136, 144, 144, 144, 144, 145, 145, 167, 167, 170, 170, 174, 174, 186, 186, 197, 197, 197, 197, 231, 231, 301, 301, 301, 301]}}, "density_of_states": {"bin_width_cm-1": 20, "percent_of_modes": [0, 0, 1, 3, 5, 8, 15, 20, 15, 12, 4, 3, 1, 1, 0, 11]}, "mean_frequency_cm-1": 170, "mean_frequency_by_element_cm-1": {"Zr": 150, "Cu": 155, "P": 262}, "debye_temperature_of_the_mean_frequency_K": 326, "widest_gap_cm-1": 23, "branch_groups": [{"branches": 30, "range_cm-1": [0, 209], "kinetic_energy_percent": {"Zr": 77, "Cu": 20}}, {"branches": 2, "range_cm-1": [220, 277], "kinetic_energy_percent": {"P": 72, "Zr": 26}}, {"branches": 4, "range_cm-1": [300, 316], "kinetic_energy_percent": {"P": 90, "Zr": 10}}], "zero_point_energy_meV_per_atom": 31.6, "vibrational_free_energy_meV_per_atom": {"50 K": 31, "100 K": 28, "200 K": 10, "298 K": -18, "600 K": -149, "1000 K": -381}, "vibrational_entropy_J_per_K_mol_atoms": {"50 K": 2.4, "100 K": 10.0, "200 K": 23.3, "298 K": 32.4, "600 K": 49.3, "1000 K": 61.9}, "isochoric_heat_capacity_J_per_K_mol_atoms": {"50 K": 6.3, "100 K": 15.7, "200 K": 21.8, "298 K": 23.4, "600 K": 24.6, "1000 K": 24.8}, "isochoric_specific_heat_at_298_K_J_per_g_K": 0.306, "mean_on_site_force_constant_N_per_m": {"Zr": 131, "Cu": 96, "P": 133}, "rms_displacement_along_one_axis_at_298_K_Å": {"Zr": 0.074, "Cu": 0.083, "P": 0.082}, "rms_displacement_along_one_axis_at_0_K_Å": {"Zr": 0.037, "Cu": 0.043, "P": 0.049}, "rms_displacement_by_axis_at_298_K_Å": {"Zr": {"c": 0.074, "perpendicular to c": 0.074}, "Cu": {"c": 0.086, "perpendicular to c": 0.081}, "P": {"c": 0.097, "perpendicular to c": 0.073}}}, "structure": {"cell": {"a": 6.499, "c": 5.355}, "sites": [["Zr", "8m", 0.1599, 0.3465, 0], ["Cu", "2a", 0, 0, 0.25], ["P", "2c", 0.5, 0.5, 0.25]], "relaxed_in": "r²SCAN", "starting_structure": "a calculated one from the Materials Project"}, "ground_state": {"method": "r²SCAN", "program": "dft", "energy_above_hull_meV_per_atom": 65, "magnetic_order": "none"}, "notes_on_the_results": {"notes": ["The zone's boundary is listed only where a wave doubles the cell. The softest mode there has 89% of its kinetic energy on Zr and 11% on P, and moves the atoms mostly perpendicular to c."]}, "run_times": {"this_property": ["r²SCAN single point (12 atoms, 384 k-points): 23 s on 4 vCPUs (AMD EPYC).", "r²SCAN single point, 28 runs: from 29 s (12 atoms, 384 k-points) to 90 s (24 atoms, 192 k-points) on 16 vCPUs (AMD EPYC), summing to 29 min.", "phonopy, phonon spectrum and thermal properties from given force constants (12 atoms): 2 s on 4 vCPUs (AMD EPYC).", "phonopy, phonon density of states from given force constants (12 atoms): 1 s on 4 vCPUs (AMD EPYC).", "phonopy, phonon dispersion from given force constants (12 atoms): 1 s on 4 vCPUs (AMD EPYC).", "Together these used 7.8 vCPU-hours."]}}